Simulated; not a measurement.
{"formula": "BiF5", "space_group": "C2/c", "property": "band gap", "method": {"name": "HSE06, without phonons or spin–orbit coupling, but for the values that name the coupling", "program": "dft"}, "notes": ["The change that spin–orbit coupling makes to the gap is from HSE06 made self-consistent with it.", "Coordinates of k are in the reciprocal axes of the conventional cell."], "caution": "The crystal's structure or ground state is in some doubt; see the notes after the results.", "structure": {"cell": {"a": 9.681, "b": 4.891, "c": 7.96, "beta": 115.15}, "sites": [["Bi", "4a", 0, 0, 0], ["F", "4e", 0, 0.1624, 0.25], ["F", "8f", 0.0953, 0.3296, 0.9542], ["F", "8f", 0.2026, 0.1582, 0.6457]], "relaxed_in": "r²SCAN+rVV10", "starting_structure": "a calculated one from the Alexandria database"}, "values": {"band_gap_eV": 4.2, "gap_type": "indirect", "valence_top_at": "zone-boundary point k = (1, 0, 0)", "conduction_bottom_at": "Γ", "least_direct_gap_eV": 4.29, "least_direct_gap_at": "Γ", "band_gap_with_spin_orbit_eV": 4.24, "least_direct_gap_with_spin_orbit_eV": 4.33}, "ground_state": {"method": "r²SCAN+rVV10", "program": "dft", "energy_above_hull_meV_per_atom": 7, "band_gap_eV": 2.79, "band_gap_with_spin_orbit_eV": 2.83, "magnetic_order": "none"}, "notes_on_the_results": {"notes": ["The remaining notes are on the crystal's structure and ground state.", "The crystal's relaxation moved far from the starting structure.", "The crystal lies 7 meV per atom above another structure of this formula, a measured one (COD 1537392) in space group I4/m."], "on_the_method": {"known_error": "In our tests on ten ionic halides to which it gave 4 to 6 eV, HSE06 was 1.1 to 2.6 eV narrower than the measured band gap."}}, "run_times": {"this_property": ["HSE06 single point with band energies, 2 runs (12 atoms): 10 s (30 k-points, bands at 2 k-points) and 19 s (60 k-points, bands at 4 k-points) on 16 vCPUs (AMD EPYC).", "HSE06+SOC single point with band energies (12 atoms, 30 k-points, bands at 2 k-points): 64 s on 16 vCPUs (AMD EPYC).", "Together these used 25 vCPU-minutes."]}}